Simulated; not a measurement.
{"formula": "Zr2TiIn2", "space_group": "C2/m", "property": "orbital make-up of the electronic states", "method": {"name": "r²SCAN, with Löwdin's projections of the states", "program": "our DFT code", "known_error": "In our tests on 61 crystals, our DFT code and VASP agreed within 0.05 eV on a centre and 1 point on a share nine times in ten, but another choice of orbitals often changes a share by 10 to 60% of itself, and typically moves a centre by 0.1 eV, or by 0.3 for an early metal's d and 0.7 for a metal's p."}, "notes": ["Our DFT code projects the states on free atoms' orbitals, made orthogonal by Löwdin's method, and our own script averages over energy, so counts and shares are approximate.", "A shell's centre is the mean energy of the middle 80% of its filled states, over all its element's atoms, and its marks are the means around their 10% and 90% points. Its count includes its share of the bonds, so a formally empty shell has one too.", "Energies are from the Fermi level, and states are counted down to −17 eV. A shell may have gaps between its marks, so its centre is a mean and needn't be a level. Weight in a distant band can pull a mark far out, and the centre too.", "Densities of states are of both spins, and are converged to about 5%, except beside narrow peaks and in dips. Those at the Fermi level are averaged over about 0.1 eV, so beside a steep edge they take in its tail.", "The rest of the states lies in shells that aren't named, such as most elements' outer s, or in no orbital, as between the atoms. Most metals' empty p shells aren't projected on, so their neighbours' counts and shares take in part of that weight.", "These states are calculated without spin–orbit coupling, which would split In 5p.", "The remaining notes are on the crystal's structure and ground state.", "r²SCAN can give a metal moments that are too large, or that the real one lacks, and can choose the wrong order."], "values": {"filled_shells": {"Zr 4d": {"electrons_per_atom": 3.1, "centre_eV": -1.37, "lower_mark_eV": -4.0, "upper_mark_eV": -0.3}, "Ti 3d": {"electrons_per_atom": 2.8, "centre_eV": -1.2, "lower_mark_eV": -3.1, "upper_mark_eV": -0.4}, "In 5s": {"electrons_per_atom": 1.1, "centre_eV": -5.91, "lower_mark_eV": -8.0, "upper_mark_eV": -2.6}, "In 5p": {"electrons_per_atom": 2.4, "centre_eV": -2.49, "lower_mark_eV": -6.0, "upper_mark_eV": -0.7}}, "states_at_the_fermi_level_per_eV_per_atom": 0.46, "mean_states_per_eV_per_atom_in_ranges_from_the_fermi_level": {"−1.5 to 0 eV": 1.05, "−0.3 to 0 eV": 0.61, "0 to 0.3 eV": 0.45, "0 to 1.5 eV": 0.72}, "shares_at_the_fermi_level_percent": {"Zr 4d": 53, "Ti 3d": 27, "In 5p": 14, "In 5s": 1, "the rest": 5}, "states_at_the_fermi_level_per_eV_per_atom_of_its_element": {"Zr 4d": 0.61, "Ti 3d": 0.61, "In 5s": 0.015, "In 5p": 0.16}}, "structure": {"cell": {"a": 10.162, "b": 3.815, "c": 7.304, "beta": 130.69}, "sites": [["Zr", "4i", 0.4094, 0, 0.615], ["Ti", "2a", 0, 0, 0], ["In", "4i", 0.215, 0, 0.8122]], "relaxed_in": "r²SCAN", "starting_structure": "a calculated one from the Alexandria database"}, "ground_state": {"method": "r²SCAN", "program": "our DFT code", "energy_above_hull_meV_per_atom": 73, "magnetic_order": "antiferromagnetic"}, "notes_on_the_results": {"notes": ["Within 1.5 eV of the Fermi level the density of states, per eV and atom and averaged over about 0.1 eV, is highest (1.65) at −0.95 eV. It stays above half of that from −1.58 to −0.28 eV, which reaches beyond those 1.5 eV. Within 1.5 eV of the Fermi level it is lowest (0.44) at +0.10 eV."]}, "run_times": {"this_property": ["Our DFT code, r²SCAN single point with density of states (10 atoms, 294 k-points, 1,560-point k-mesh for the density of states, spin-polarised): 2.8 min on 16 vCPUs (Intel Xeon)."]}}